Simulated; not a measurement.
{"formula": "CdPdF4", "space_group": "I4/mcm", "property": "orbital make-up of the electronic states", "method": {"name": "r²SCAN, with Löwdin's projections of the states", "program": "our DFT code", "known_error": "In our tests on 61 crystals, our DFT code and VASP agreed within 0.05 eV on a centre and 1 point on a share nine times in ten, but another choice of orbitals often changes a share by 10 to 60% of itself, and typically moves a centre by 0.1 eV, or by 0.3 for an early metal's d and 0.7 for a metal's p."}, "notes": ["Our DFT code projects the states on free atoms' orbitals, made orthogonal by Löwdin's method, and our own script averages over energy, so counts and shares are approximate.", "A shell's centre is the mean energy of the middle 80% of its filled states, over all its element's atoms, and its marks are the means around their 10% and 90% points. Its count includes its share of the bonds, so a formally empty shell has one too.", "What a shell has below the lowest energy that is counted, as in the 2s bands of N, O and F, is left out, so its count can be short.", "In our tests against measurement (in arXiv:1505.05245 and arXiv:2007.11150), r²SCAN put the d states of Zn and Cd 1.6 to 3.2 eV too high.", "Energies are from the valence-band top, and states are counted down to −12 eV, or −17 for Cd 4d. A shell may have gaps between its marks, so its centre is a mean and needn't be a level. Weight in a distant band can pull a mark far out, and the centre too.", "The shares of the highest filled and the lowest empty state are means over any states that are degenerate with them. Those within 0.3 eV can differ, since a flatter band nearby can outweigh that state.", "The rest of the states lies in shells that aren't named, such as most elements' outer s, or in no orbital, as between the atoms. Most metals' empty p shells aren't projected on, so their neighbours' counts and shares take in part of that weight.", "The remaining notes are on the crystal's structure and ground state.", "In our tests on compounds of Rh, Ir, Pd, Pt or Au with oxygen or a halogen, the gap in r²SCAN was typically 30 to 50% narrower than HSE06's, which may itself be too wide."], "structure": {"cell": {"a": 5.459, "c": 10.535}, "sites": [["Cd", "4a", 0, 0, 0.25], ["Pd", "4d", 0, 0.5, 0], ["F", "16l", 0.1786, 0.6786, 0.1363]], "relaxed_in": "r²SCAN", "starting_structure": "a calculated one from the Open Quantum Materials Database"}, "values": {"filled_shells": {"Cd 4d": {"electrons_per_atom": 10.0, "centre_eV": -7.3, "lower_mark_eV": -7.9, "upper_mark_eV": -4.9}, "Pd 4d": {"electrons_per_atom": 8.4, "centre_eV": -1.38, "lower_mark_eV": -5.7, "upper_mark_eV": -0.1}, "F 2p": {"electrons_per_atom": 5.7, "centre_eV": -4.68, "lower_mark_eV": -6.8, "upper_mark_eV": -2.9}}, "shares_within_0.3_eV_of_the_valence_band_top_percent": {"Pd 4d": 78, "F 2p": 15, "the rest": 7}, "shares_within_0.3_eV_of_the_conduction_band_bottom_percent": {"Pd 4d": 64, "F 2p": 28, "the rest": 7}, "shares_of_the_highest_filled_state_percent": {"Pd 4d": 75, "F 2p": 19, "the rest": 6}, "shares_of_the_lowest_empty_state_percent": {"Pd 4d": 69, "F 2p": 26, "the rest": 5}}, "ground_state": {"method": "r²SCAN", "program": "our DFT code", "energy_above_hull_meV_per_atom": 25, "magnetic_order": "none"}, "run_times": {"this_property": ["Our DFT code, r²SCAN single point with density of states (12 atoms, 5×5×5 k-mesh, 12×12×12 k-mesh for the density of states): 11 s on 16 vCPUs (Intel Xeon)."]}}